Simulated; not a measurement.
{"formula": "Ca2Pd3AuAs4", "space_group": "P-4m2", "property": "optical response and colour of a metal", "method": {"name": "r²SCAN", "program": "dft", "known_error": "In our tests on 21 metals, its reflectance near 633 nm missed the measured one by 4 percentage points in the median, but by 19 to 28 in copper, TiN and AuAl₂, and in an earlier test by 38 in VN."}, "notes": ["The spectrum is that of independent particles, without local fields or spin–orbit coupling. The free electrons' damping isn't calculated, but taken as 0.1 eV. The transitions between bands are smeared by 0.1 eV, and their lifetimes, which would smooth peaks and dips, are left out.", "A reflectance is a flat surface's at normal incidence, and the colour is that of its mirror reflection in daylight. They and ε are means over polarisations. The film is free-standing and has that mean ε, and the sunlight is AM1.5G. The sphere is far smaller than the wavelength, and a value for a range is a mean over photon energy.", "The lowest plasmon is taken as the first energy at which ε₁ rises through zero with an ε₂ under 2, or under 5 if that zero is sharp. The strongest peak of energy loss can lie far higher. Over 8 eV ε₁ often grazes zero, so the plasmon can be many eV wide, and another zero could have counted. Its energy hasn't been tested against measurement."], "structure": {"cell": {"a": 4.369, "c": 10.258}, "sites": [["Ca", "2g", 0, 0.5, 0.2504], ["Pd", "1a", 0, 0, 0], ["Pd", "2g", 0, 0.5, 0.6217], ["Au", "1b", 0.5, 0.5, 0], ["As", "1c", 0.5, 0.5, 0.5], ["As", "1d", 0, 0, 0.5], ["As", "2g", 0, 0.5, 0.8585]], "relaxed_in": "r²SCAN", "starting_structure": "a calculated one from the Alexandria database"}, "values": {"unscreened_plasma_energy_of_free_electrons_eV": 3.95, "least_unscreened_plasma_energy_over_polarisations_eV": 3.01, "polarisation_of_plasmon_and_onset": "across c", "lowest_plasmon_eV": 14.77, "interband_onset_eV": null, "reflectance_percent": {"450 nm": 32, "550 nm": 46, "633 nm": 59, "650 nm": 62}, "permittivity_at_633_nm": {"ε1": -6.3, "ε2": 9.0}, "interband_ε2": {"0.5 eV": 45, "0.75 eV": 62, "1 eV": 37, "1.25 eV": 29, "1.5 eV": 21, "2 eV": 8.5, "3 eV": 8.1, "5 eV": 6.7}, "plasmonic_quality_−ε1/ε2_at_633_nm": 0.7, "colour_CIELAB": {"L*": 74, "a*": 6, "b*": 16, "C*": 18}, "sunlight_absorbed_by_an_opaque_piece_percent": 41, "daylight_through_a_10_nm_film_percent": 47, "width_of_hyperbolic_range_eV": 0.0, "absorption_of_a_small_sphere_in_water_um2_per_um3": {"400 to 700 nm": 27, "700 to 1350 nm": 5.2}, "mean_interband_ε2_from_800_to_2500_nm": 40}, "ground_state": {"method": "r²SCAN", "program": "dft", "energy_above_hull_meV_per_atom": 77, "magnetic_order": "none"}, "notes_on_the_results": {"notes": ["The free electrons' plasma energy is 3.95 eV (4.3 across c and 3.0 along c). The plasmon is given for light polarised across c, where the crystal conducts best. That polarisation's ε₁ first rises through zero at 2.47 eV, but with an ε₂ of 7.2 that is too damped to count as a plasmon. The lowest zero that is sharp, or has little loss, is the plasmon at 14.77 eV.", "Up to 8 eV, the mean ε₂ of the transitions between bands has local peaks of 63 at 0.7 eV and 8.3 at 3.5 eV. For light polarised across c, the ε₂ of the transitions between bands is already over 1 at 0.3 eV, the lowest energy that is looked at, so no onset is given. A clear window, in which it stays under 1 just above the plasmon, is looked for only where the plasmon lies under 5 eV.", "At 633 nm, depending on the polarisation, it reflects 58% across c and 61% along c, a contrast of 3 points.", "Between 0.5 and 5 eV, a small sphere of it in water absorbs with its most prominent peak at 2.32 eV, where its cross-section for each volume is 33 μm² per μm³ and ε is −2.5 + 6.7i for the polarisation that absorbs most. By 5 eV that cross-section has risen further, to 54. The sphere's plasmon needs ε₁ near −3.5 and a small ε₂.", "From 6.57 eV to 7.37 eV, ε₁ is negative for one polarisation and positive for another, and that is the widest of several such stretches. But to count as hyperbolic it has to be larger in size than ε₂ in both, and no such range is 0.05 eV wide. Within that stretch it comes nearest at 7.04 eV, where ε is −0.91 + 5.7i across c and 0.61 + 5.2i along c."]}, "run_times": {"this_property": ["r²SCAN single point with independent-particle optics (10 atoms, 294 k-points, 147-point k-mesh for the optics, 160 bands, k·p interpolation between the k-points): 80 s on 4 vCPUs (AMD EPYC)."]}}